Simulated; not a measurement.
{"property": "migration barrier of a dopant or an impurity", "host": "LaAlO3", "host_structure": "rhombohedral", "guest": "N", "defect": "interstitial N", "charge": -1, "unpaired_electrons": 0, "choice_of_charge": "A rough first look in r²SCAN tried the charges +3, +1, −1 and −3. This one was taken as the lowest of those over part of the gap. It needn't be the stable one at a given Fermi level.", "definition": "The highest point of the lowest path that was found on which the guest can travel without end in at least one direction, counted from the defect's lowest form (a form is a relaxed local minimum), at a fixed charge and spin. As for diffusion in equilibrium, the path needn't pass through that form, though a guest that starts there has to get out of it first. The guest may take a host atom's site while that atom stays beside it (within 3.3 Å for the lowest form, unless the path has a lower one, and about 4.7 Å on the way, or 0.3 Å more in the larger cell). It leaves out the energy to form the defect, and any trapping at others.", "method": "Plane-wave PAW DFT in our DFT code, on the host's r²SCAN lattice, with the supercell fixed and all atoms free. Forms were relaxed from many starts and joined by climbing-image elastic bands, in r²SCAN at 420 eV, in 80 sites with one mean-value k-point. The search then went on from its low forms and hops in 270 sites with the Γ point. In all it took 167 relaxations and 144 bands in r²SCAN. r²SCAN's barrier is from single points on the deciding structures, at 520 eV with one mean-value k-point. HSE06's adds to each of those the change from r²SCAN to HSE06 in the 80-site cell, where both relaxed the forms and the bands. HSE06 had no search of its own. The barrier has no spin polarisation. Single points at 420 eV, with the searches' k-points, then tested the lowest form and the highest saddle against r²SCAN's triplet and, if that lay under 2.5 eV above, against a start with opposite spins. Warnings about magnetism can come from those. A charged cell has a uniform background, and no correction, which would nearly cancel in a barrier. There is no zero-point, thermal, spin–orbit or added dispersion term.", "known_errors": "Against measured barriers of interstitials, r²SCAN missed 13 in covalent semiconductors, mostly silicon, by 0.11 eV on average (at worst 0.75 too low); 5 of H, Li and He in TiO₂, SnO₂ and In₂O₃ by 0.42 eV on average (at worst 1.15 too low); and 10 loosely measured ones, most in nitrides, by 0.43 eV on average (at worst 1.15 too low). HSE06 did about as well. None was of a halogen or in HfO₂, ZrO₂ or Al₂O₃, and a measured barrier can include trapping or be along a harder direction. The search can miss a lower form or path. A second one, with other random starts and twice the effort, moved 3 of 97 barriers by over 0.1 eV. VASP, on the same structures, came within 0.02 eV of 18 r²SCAN barriers of closed-shell defects in hosts with a gap, on average, and 0.11 at worst.", "migration_barrier_eV": {"r2SCAN": 1.17, "HSE06": 1.34}, "r2SCAN_barrier_is_for_travel": "in all three dimensions, to within about 0.05 eV", "directions": {"about": "These are r²SCAN's as relaxed, and those by extent count from form A. Directions and planes are in the conventional cell, and stand for their equivalents, which together may span more dimensions than one path does. All but the lowest had a lighter search, and so are upper bounds.", "r2SCAN_barriers_by_extent_of_travel_eV": {"within the (0 0 1) plane": 1.17, "in all three dimensions": 1.2}}, "path": {"about": "Structures and energies here are r²SCAN's as relaxed, before the final single points, and energies count from form A. A letter stands for all of a form's copies by symmetry, and a hop may be taken either way. Up to five of the lowest forms are listed, with those on the path. Other atoms than those named may lie well off their sites.", "forms": {"A": {"r2SCAN_energy_eV": 0.0, "is": "N 0.6 Å from a site of O, with a displaced O atom 1.4 Å from it. Nearest to the guest are 1 O at 1.42 Å and 1 Al at 1.83 Å."}, "B": {"r2SCAN_energy_eV": 0.01, "is": "N 0.5 Å from a site of O, with a displaced O atom 1.4 Å from it. Nearest to the guest are 1 O at 1.42 Å and 1 Al at 1.83 Å."}, "C": {"r2SCAN_energy_eV": 0.01, "is": "N 0.7 Å from a site of O, with a displaced O atom 1.4 Å from it. Nearest to the guest are 1 O at 1.42 Å and 1 Al at 1.83 Å."}, "D": {"r2SCAN_energy_eV": 0.01, "is": "N 0.5 Å from a site of O, with a displaced O atom 1.4 Å from it. Nearest to the guest are 1 O at 1.42 Å and 1 Al at 1.83 Å."}, "E": {"r2SCAN_energy_eV": 0.05, "is": "N 0.6 Å from a site of O, with a displaced O atom 1.4 Å from it. Nearest to the guest are 1 O at 1.42 Å and 1 Al at 1.83 Å."}}, "hops": [{"hop": 1, "between": ["A", "D"], "largest_moves": "N by 1.8 Å", "r2SCAN_energies_along_it_eV": [0.0, 0.12, 1.17, 0.25, 0.05, 0.01], "is_the_highest": true}, {"hop": 2, "between": ["A", "D"], "largest_moves": "O by 1.1 Å and N by 0.7 Å", "r2SCAN_energies_along_it_eV": [0.0, 0.03, 0.1, 0.03, 0.01]}, {"hop": 3, "between": ["C", "A"], "largest_moves": "O by 1.0 Å and N by 0.7 Å", "r2SCAN_energies_along_it_eV": [0.01, 0.03, 0.06, 0.1, 0.03, 0.0]}, {"hop": 4, "between": ["C", "E"], "largest_moves": "O by 1.4 Å and N by 0.9 Å", "r2SCAN_energies_along_it_eV": [0.01, 0.67, 0.15, 0.12, 0.14, 0.08, 0.05]}, {"hop": 5, "between": ["C", "E"], "largest_moves": "N by 0.6 Å, O by 0.5 Å and O by 0.5 Å", "r2SCAN_energies_along_it_eV": [0.01, 0.06, 0.1, 0.08, 0.05]}], "a_sequence_of_hops_that_repeats": [1, 2, 3, 4, 5, 3], "at_the_highest_saddle": "Nearest to the guest are 1 Al at 1.78 Å and 2 O at 1.83 to 1.85 Å."}, "r2SCAN_as_relaxed_by_sites_in_the_supercell_eV": {"80": 1.16, "270": 1.17, "80, for the larger cell's form and saddle": 1.22}, "structures": {"about": "The cells are the host's r²SCAN ones. The atoms are those within 4.5 Å of the guest, in Å from it, as r²SCAN relaxed them. The saddle needn't lie beside the lowest form.", "space_group": "R-3c (167)", "conventional_cell_ang": [[5.368, 0.0, 0.0], [-2.684, 4.649, 0.0], [0.0, 0.0, 13.11]], "supercell_ang": [[-8.052, -4.649, 13.11], [-8.052, 4.649, -13.11], [0.0, -9.297, -13.11]], "lowest_form": ["N 0.00 0.00 0.00", "O 0.80 1.09 0.43", "Al -1.07 -0.56 1.38", "La -0.93 -0.49 -2.05", "O -0.98 -2.20 0.36", "Al 1.93 1.20 -0.97", "La 1.67 -1.94 0.21", "O -2.60 0.08 0.35", "O 0.49 -1.10 2.43", "O 1.73 -0.39 -2.06", "La -0.96 2.59 0.19", "O -1.11 1.07 2.38", "O 0.57 2.03 -2.01", "O 3.11 0.17 0.15", "La 1.84 1.08 2.51", "O -2.16 1.73 -1.90", "O 0.50 -2.84 -1.90", "O 2.20 2.85 0.05", "O -2.18 -1.39 2.54", "Al -0.95 -3.59 -0.87", "Al -3.64 1.05 -0.87", "O -2.19 -2.68 -2.01", "Al 1.78 -1.99 -3.07", "O 0.55 3.26 2.38", "Al -0.90 2.63 -3.07", "La -3.63 -2.07 0.20", "O 3.19 -1.33 2.42", "O 3.29 1.74 -2.03", "O -3.74 -0.46 -2.02", "O -0.78 1.06 -4.14", "O -3.52 2.60 0.24", "Al 1.75 -2.02 3.49", "O 0.34 -1.40 -4.17", "La -0.92 -3.60 2.41", "Al -0.91 2.61 3.46", "La -3.63 1.08 2.40"], "highest_saddle": ["N 0.00 0.00 0.00", "Al -0.86 0.57 1.45", "O 0.89 1.57 0.35", "O -1.20 -1.40 0.20", "La 2.00 -1.08 0.19", "La -0.79 0.51 -2.08", "O 0.42 -0.42 2.52", "O -2.09 1.52 0.29", "O 0.47 -1.80 -2.10", "O 2.07 0.48 -1.97", "Al -0.78 -2.70 -0.97", "Al 2.01 2.10 -0.96", "O -2.25 -0.15 2.36", "O -0.65 2.03 2.49", "O 0.67 -3.27 0.16", "O 0.53 2.69 -2.04", "La -0.76 -2.62 2.33", "La -0.71 3.58 0.17", "La -3.50 -1.06 0.17", "O -2.21 -2.07 -2.10", "La 1.96 2.06 2.40", "O 3.47 1.45 0.11", "Al 1.92 -1.05 -3.09", "O -3.31 0.44 -1.94", "O 3.16 -0.18 2.29", "Al 1.91 -1.05 3.47", "O 2.03 -2.63 2.41", "Al -3.44 2.05 -0.90", "O -2.18 2.90 -2.05", "O -2.04 -3.69 0.12", "O 1.94 3.75 0.03", "O 3.19 -1.98 -2.00", "O 0.67 -0.12 -4.21"]}, "warnings_in_any_run_including_those_set_aside": {"cutoff_below_recommended": "The cutoff of 420 eV is below the recommended 500 eV.", "neb_end_point": "The first end point is at least 0.045 eV higher than another geometry on the same side of the energy maximum, so the barrier from this end point is underestimated."}, "run_times": ["a first look at one charge, with several r²SCAN relaxations side by side, in our DFT code (81 atoms): 286 s on 16 vCPUs (AMD EPYC).", "a stretch of the search, which is many r²SCAN relaxations and elastic bands, in our DFT code, 6 runs (81 to 271 atoms): 4,316 to 7,335 s each on 16 vCPUs (AMD EPYC).", "r²SCAN single point, in our DFT code, 2 runs (81 atoms): 16 to 19 s each on 16 vCPUs (AMD EPYC).", "r²SCAN single point, at the higher cutoff and on the finer mesh, in our DFT code, 5 runs (271 atoms): 80 to 143 s each on 16 vCPUs (AMD EPYC, Intel Xeon).", "relaxations in r²SCAN and then in HSE06, in our DFT code, 3 runs (81 atoms): 73 to 84 s each on 16 vCPUs (AMD EPYC).", "elastic bands in r²SCAN and then in HSE06, with their ends' relaxations, in our DFT code, 2 runs (81 atoms): 324 to 433 s each on 16 vCPUs (AMD EPYC, Intel Xeon).", "HSE06 single point, in our DFT code (81 atoms): 43 s on 16 vCPUs (AMD EPYC).", "r²SCAN single points that test a closed shell against spin-polarised states, in our DFT code, 3 runs (81 to 271 atoms): 50 to 228 s each on 16 vCPUs (AMD EPYC)."]}